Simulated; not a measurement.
{"formula": "Ba2LaRu0.25Bi0.75O6", "space_group": "P-1", "property": "random alloy", "of": {"alloy": "Ba2LaRu1-xBixO6", "x": 0.75}, "method": {"name": "r²SCAN on a special quasirandom cell of 120 atoms, at 0 K and without the entropy of mixing; the gap is HSE06's without spin–orbit coupling, from that cell's highest filled level to its lowest empty one", "program": "The DFT code, and icet 4.0 for the arrangement", "known_error": "In our one test on a magnet of a 4d or 5d metal HSE06's gap was about 2 eV wider than the measured one, and in 44 magnetic insulators of 3d metals it missed by 0.7 eV on average."}, "notes": ["The gap is that of one small arrangement, whose outermost levels may lie on a few atoms, so it can differ in a larger cell.", "In our tests two codes' mixing energies differed by up to 1.3 meV per atom, which here would be 0.07 eV in the interaction parameter.", "Without a U, r²SCAN's gap in a compound with moments on an open d shell can be several times too narrow, or missing.", "r²SCAN can choose the wrong magnetic order for an end member, or give one to a crystal that really has none.", "Spin–orbit coupling is left out, though it is strong on Ru, and can change or remove the moments, and with them the order and any gap.", "The cell holds only 3 Ru atoms, so it is a rough stand-in for a random alloy.", "The distances are means over each shared site's 6 nearest atoms."], "structure": {"cell": {"a": 6.149, "b": 6.164, "c": 6.187, "alpha": 90.25, "beta": 119.53, "gamma": 119.89}, "sites": [["Ba", "2i", 0.4943, 0.2486, 0.742], ["La", "1a", 0, 0, 0], [{"Ru": 0.25, "Bi": 0.75}, "1g", 0, 0.5, 0.5], ["O", "2i", 0.0143, 0.7778, 0.3111], ["O", "2i", 0.0677, 0.7309, 0.8012], ["O", "2i", 0.4668, 0.6931, 0.6984]], "relaxed_in": "r²SCAN", "starting_structure": "one between the relaxed Ba2LaRuO6 and Ba2LaBiO6, both begun in the structure of Ba2LaRuO6, which is a measured one from the Crystallography Open Database"}, "values": {"band_gap_eV": 3.15, "mixing_energy_meV_per_atom": 3.9, "interaction_parameter_eV_per_shared_site": 0.208, "formation_energy_eV_per_atom": -2.609, "net_spin_moment_μB_per_atom": null, "mean_sizes_of_spin_moments_in_atomic_spheres_μB": {"Ru": 1.64}, "density_g_per_cm3": 6.88, "volume_Å3_per_atom": 16.69, "volume_above_vegards_law_percent": -0.1, "mean_nearest_neighbour_distances_Å": {"Ru–O": 1.98, "Bi–O": 2.11}}, "ground_state": {"method": "r²SCAN", "program": "dft", "energy_above_hull_meV_per_atom": 4}, "notes_on_the_results": {"notes": ["The cell's spins were started in the antiferromagnetic order that was found for Ba2LaRuO6. No other start was tried, so a lower state may exist, and a real alloy's spins may be disordered. The mixing energy is taken from each end member's own lowest state, which for Ba2LaBiO6 has no moments.", "The cell's net moment of 0.02 μB per atom doesn't count as a value, since it depends on how this one arrangement shares the atoms between the two directions of spin.", "The structure is the supercell's average, in Ba2LaRuO6's symmetry, and the atoms lie up to 0.21 Å from its sites. A learned potential took the relaxation's first steps, and DFT finished it.", "The formation energy is relative to bcc Ba, double hcp La, rhombohedral Bi, hcp Ru and O₂ molecules."]}, "run_times": {"this_property": ["r²SCAN single point, 3 runs (10 atoms, 4×4×4 k-mesh): from 8 s (light settings) to 14 s (spin-polarised) on 4 vCPUs (AMD EPYC), summing to 34 s.", "r²SCAN single point, 6 runs (20 atoms, 32 k-points, spin-polarised, light settings): 5 to 10 s each on 16 vCPUs (AMD EPYC), summing to 44 s.", "r²SCAN relaxation, 4 runs (spin-polarised): from 17 s (10 atoms, 6×6×6 k-mesh, 2 steps) to 26 s (10 atoms, 5×5×5 k-mesh, 9 steps) on 16 vCPUs (AMD EPYC), summing to 86 s.", "r²SCAN single point with band energies, 2 runs (20 atoms, 108 k-points, spin-polarised): 24 s (bands at 61 k-points) and 45 s (bands at 140 k-points) on 16 vCPUs (AMD EPYC).", "The learned potential PET-MAD, first guess at the structure, which DFT may not use (10 atoms): 15 s on 4 vCPUs (Intel Xeon).", "r²SCAN single point, 2 runs (10 atoms, spin-polarised): 21 s (4×4×4 k-mesh) and 22 s (60 k-points) on 4 vCPUs (Intel Xeon).", "r²SCAN single point (120 atoms, 18 k-points, spin-polarised): 4.3 min on 16 vCPUs (Intel Xeon).", "r²SCAN relaxation, 3 runs: from 5 s (10 atoms, 60 k-points, 6 steps) to 3.4 min (120 atoms, 6 k-points, spin-polarised, 5 steps) on 16 vCPUs, summing to 3.6 min.", "r²SCAN relaxation (10 atoms, 48 k-points, 5 steps): 12 s on 4 vCPUs (AMD EPYC).", "r²SCAN single point with band energies, 3 runs: from 14 s (10 atoms, 60 k-points, bands at 228 k-points) to 19 min (120 atoms, 18 k-points, bands at 21 k-points, spin-polarised) on 16 vCPUs (Intel Xeon), summing to 31 min.", "r²SCAN single point with band energies (10 atoms, 60 k-points, bands at 60 k-points): 9 s on 4 vCPUs (AMD EPYC).", "The learned potential PET-OMat, relaxations of the shaken end members, with the choice of their supercell (120 atoms): 2.0 min on 4 vCPUs (AMD EPYC).", "icet and the learned potential PET-OMat, search for a special quasirandom structure, and its relaxation to start DFT from (120 atoms): 68 s on 4 vCPUs (AMD EPYC).", "HSE06 single point with band energies (120 atoms, 4 k-points, bands at 2 k-points, spin-polarised): 9.6 min on 32 vCPUs (Intel Xeon).", "Together these used 17 vCPU-hours.", "Its runs, timed or not, include those on its pure end members."]}}